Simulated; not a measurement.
{"formula": "BeF2", "space_group": "P3_121", "property": "large polarons", "method": {"name": "r²SCAN, by Fröhlich's model and Feynman's solution of it, from the band masses, the Born charges and the vibrations at Γ", "program": "dft", "known_error": "In our tests on six simple semiconductors and halides, the electrons' coupling lay within 20% of the value that follows from measurements in five (listed by Devreese, arXiv:cond-mat/0004497) and was half of it in CuCl (whose measured phonon we took from memory), and holes, edges of d or f bands and compounds of Pb, Bi or Po weren't tested."}, "notes": ["Masses are in electron masses, at the polar phonons' energy from each band edge, and α is the Fröhlich coupling. The model leaves out short-range forces, which can trap a carrier whatever its α.", "Here k is in the reciprocal vectors of the cell that is given.", "The remaining notes are on the crystal's structure and ground state.", "The gap of a halide in r²SCAN is typically 25 to 35% too narrow, by our tests."], "values": {"electron_frohlich_coupling": 2.44, "electron_polaron_binding_meV": 270, "electron_polaron_mass_m_e": 1.1, "hole_frohlich_coupling": null, "hole_polaron_binding_meV": null, "hole_polaron_mass_m_e": null, "mean_longitudinal_polar_phonon_meV": 107}, "structure": {"cell": {"a": 4.68, "c": 5.139}, "sites": [["Be", "3a", 0.4631, 0, "1/3"], ["F", "6c", 0.1339, 0.7213, 0.4441]], "relaxed_in": "r²SCAN", "starting_structure": "a measured one from the Crystallography Open Database"}, "ground_state": {"method": "r²SCAN", "program": "dft", "energy_above_hull_meV_per_atom": 0, "magnetic_order": "none"}, "notes_on_the_results": {"notes": ["ε∞ is 1.80 and ε₀ is 3.44, and 1/ε∞ − 1/ε₀, as a mean over directions, is 0.264. The longitudinal polar modes that screen most lie between 54 and 123 meV.", "Electrons, at Γ: the conductivity mass is 0.65, and α uses ⟨√m⟩² = 0.65. Summed over the polar modes, α is 2.44, and with a mean phonon of 107 meV the length √(ħ/2mω) is 7.4 Å. The polaron is bound by 270 meV, and its mass is 1.1.", "Holes, at K: the conductivity mass is 9.1, and α uses ⟨√m⟩² = 12. Summed over the polar modes, α is 10.39, and with a mean phonon of 107 meV the length √(ħ/2mω) is 1.7 Å. The polaron is bound by 1540 meV, and its mass is 4900. With the band's anisotropy, the coupling is taken to add to the polaron's mass as α = 13.77 would in a round band. By direction and band, the masses run from about 3.2 to 22 or more, so one mass stands for them only roughly. The polaron's binding and mass are unsure, since so strongly coupled a carrier may well trap itself and hop, which a large polaron's model doesn't describe. None of these numbers for the holes counts as a value, since in r²SCAN another valley at a point near k = (0.31, 0, 0.17), or a flat stretch of the band, lies within 0.05 eV of their edge, and the model leaves that out."]}, "run_times": {"this_property": ["r²SCAN DFPT Γ-point phonons, permittivity and Born charges with their ground state (9 atoms, 5×5×5 k-mesh, further k-points of its own for the field's response): 12 s on 16 vCPUs (AMD EPYC).", "r²SCAN single point with band energies, 5 runs (9 atoms, 5×5×5 k-mesh): from 6 s (bands at 22 k-points) to 9 s (bands at 70 k-points) on 4 vCPUs (AMD EPYC), summing to 36 s.", "Together these used 5.6 vCPU-minutes."]}}